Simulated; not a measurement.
{"material": "amorphous Nb₀.₇Zr₀.₃O₂.₀₁N₀.₂₂ on GaN", "family": "amorphous insulators on GaN and silicon carbide", "design": {"channel": "GaN", "host": "Nb", "guest": "Zr", "share": 0.3, "nitrogen": 0.1}, "what": "one periodic stack of amorphous Nb₀.₇Zr₀.₃O₂.₀₁N₀.₂₂ and GaN(0001), with two interfaces", "formula": "Ga120Nb23Zr10H18N129O73", "method": "Quenched from the melt with the learned potential PET-MAD, and partly relaxed in r²SCAN with the channel's inner planes held. The barriers use this stack's line-up, HSE06 edges for the channel, and dielectric-dependent PBE0 edges for the vibrating glass. The channel is two mirrored halves, whose backs are capped with hydrogen and face each other across a gap.", "check_against_measurements": {"summary": "Barriers for holes were compared with 18 photoemission values from three groups, mostly of simple oxides on GaN. A change of insulator within one group's values was 0.63 eV off, against 1.03 eV for predicting no change, but among the metal oxides alone it was hardly better than predicting no change. Barriers for electrons failed the same check (1.6 eV off, no better than no change), and oxynitrides, the interface's own dipole and the other properties are unchecked.", "properties": {"barrier for holes": {"bar": "missed, with an error in a change of 0.63 eV, where 0.5 was allowed and predicting no change gives 1.03", "least_change_taken_as_resolved": "0.65 eV"}}, "failed": {"barrier for electrons": "an error in a change of 1.63 eV, against a bar of 0.50 and 1.60 for predicting no change"}}, "known_limit": "Against 12 measured cases on GaN and SiC, ten of this method's conduction edges were within about 0.8 eV, as often high as low. MgO's was about 3 eV too low, and that of an oxide of Al and Ti 1.5 eV too high. So a change in the barrier for electrons between insulators was no better than predicting none.", "caveats": ["By our own rule, a cell is partly crystallised if its cations' strongest Bragg peak is over half a perfect crystal's. Glassy ones have 0.15 to 0.4 of it, and some lie between.", "The hybrid's gaps of these glasses can miss those of real films by about 2 eV either way. Silica's is 9.9 eV against a measured 8.9 (Afanas'ev and Stesmans, 2000), and MgO's barriers on GaN are 2.3 eV for holes and 0.1 for electrons, against a measured 1.2 and 2.8 (Supardan and colleagues, 2019)."], "quench_ps": 13.8, "partly_crystallised": false, "strongest_bragg_peak_of_the_cations": 0.243, "barriers_ev": {"electrons": 0.606, "holes": 0.545}, "r2scan_gap_at_one_k_point_ev": 2.199, "largest_force_left_ev_angstrom": 0.194, "structure_from_learned_potential": {"lattice_angstrom": [[9.567, 5.524, 0.0], [-9.567, 5.524, 0.0], [0.0, 0.0, 46.981]], "sites_fractional": [["Ga", 0.9971, 0.5032, 0.5946], ["Ga", 0.1625, 0.8328, 0.5981], ["Ga", 0.9947, 0.9969, 0.5975], ["Ga", 0.1607, 0.3332, 0.5947], ["Ga", 0.3271, 0.6655, 0.5968], ["Ga", 0.3305, 0.1654, 0.5975], ["Ga", 0.4904, 0.5007, 0.5994], ["Ga", 0.6635, 0.8282, 0.5976], ["Ga", 0.4946, 0.9961, 0.5975], ["Ga", 0.6606, 0.3316, 0.597], ["Ga", 0.8325, 0.6645, 0.5965], ["Ga", 0.8281, 0.1683, 0.5945], ["N", 0.1641, 0.6697, 0.5828], ["N", 0.3298, 0.9991, 0.5836], ["N", 0.1623, 0.1643, 0.5843], ["N", 0.328, 0.5004, 0.583], ["N", 0.4983, 0.8312, 0.5842], ["N", 0.493, 0.3351, 0.5847], ["N", 0.6619, 0.6601, 0.584], ["N", 0.8298, 0.9992, 0.5843], ["N", 0.6585, 0.1633, 0.583], ["N", 0.8269, 0.4965, 0.583], ["N", 0.9974, 0.8335, 0.5831], ["N", 0.9951, 0.335, 0.5815], ["Ga", 0.1669, 0.6677, 0.5416], ["Ga", 0.3329, 0.9997, 0.5422], ["Ga", 0.1663, 0.1658, 0.5421], ["Ga", 0.3336, 0.5006, 0.5418], ["Ga", 0.5001, 0.8333, 0.5423], ["Ga", 0.4988, 0.3341, 0.5426], ["Ga", 0.6657, 0.665, 0.5424], ["Ga", 0.8331, 0.9994, 0.5421], ["Ga", 0.6649, 0.1661, 0.5417], ["Ga", 0.8321, 0.4994, 0.5416], ["Ga", 0.0002, 0.8334, 0.5419], ["Ga", 0.9996, 0.3339, 0.5409], ["N", 0.0, 0.5, 0.5283], ["N", 0.1667, 0.8333, 0.5283], ["N", 0.0, 0.0, 0.5283], ["N", 0.1667, 0.3333, 0.5283], ["N", 0.3333, 0.6667, 0.5283], ["N", 0.3333, 0.1667, 0.5283], ["N", 0.5, 0.5, 0.5283], ["N", 0.6667, 0.8333, 0.5283], ["N", 0.5, 0.0, 0.5283], ["N", 0.6667, 0.3333, 0.5283], ["N", 0.8333, 0.6667, 0.5283], ["N", 0.8333, 0.1667, 0.5283], ["Ga", 0.0, 0.5, 0.4866], ["Ga", 0.1667, 0.8333, 0.4866], ["Ga", 0.0, 0.0, 0.4866], ["Ga", 0.1667, 0.3333, 0.4866], ["Ga", 0.3333, 0.6667, 0.4866], ["Ga", 0.3333, 0.1667, 0.4866], ["Ga", 0.5, 0.5, 0.4866], ["Ga", 0.6667, 0.8333, 0.4866], ["Ga", 0.5, 0.0, 0.4866], ["Ga", 0.6667, 0.3333, 0.4866], ["Ga", 0.8333, 0.6667, 0.4866], ["Ga", 0.8333, 0.1667, 0.4866], ["N", 0.1667, 0.6667, 0.473], ["N", 0.3333, 1.0, 0.473], ["N", 0.1667, 0.1667, 0.473], ["N", 0.3333, 0.5, 0.473], ["N", 0.5, 0.8333, 0.473], ["N", 0.5, 0.3333, 0.473], ["N", 0.6667, 0.6667, 0.473], ["N", 0.8333, 1.0, 0.473], ["N", 0.6667, 0.1667, 0.473], ["N", 0.8333, 0.5, 0.473], ["N", 0.0, 0.8333, 0.473], ["N", 1.0, 0.3333, 0.473], ["Ga", 0.1667, 0.6667, 0.4314], ["Ga", 0.3333, 1.0, 0.4314], ["Ga", 0.1667, 0.1667, 0.4314], ["Ga", 0.3333, 0.5, 0.4314], ["Ga", 0.5, 0.8333, 0.4314], ["Ga", 0.5, 0.3333, 0.4314], ["Ga", 0.6667, 0.6667, 0.4314], ["Ga", 0.8333, 1.0, 0.4314], ["Ga", 0.6667, 0.1667, 0.4314], ["Ga", 0.8333, 0.5, 0.4314], ["Ga", 0.0, 0.8333, 0.4314], ["Ga", 1.0, 0.3333, 0.4314], ["N", 0.0, 0.5, 0.4177], ["N", 0.1667, 0.8333, 0.4177], ["N", 0.0, 0.0, 0.4177], ["N", 0.1667, 0.3333, 0.4177], ["N", 0.3333, 0.6667, 0.4177], ["N", 0.3333, 0.1667, 0.4177], ["N", 0.5, 0.5, 0.4177], ["N", 0.6667, 0.8333, 0.4177], ["N", 0.5, 0.0, 0.4177], ["N", 0.6667, 0.3333, 0.4177], ["N", 0.8333, 0.6667, 0.4177], ["N", 0.8333, 0.1667, 0.4177], ["Ga", 0.0, 0.5, 0.3761], ["Ga", 0.1667, 0.8333, 0.3761], ["Ga", 0.0, 0.0, 0.3761], ["Ga", 0.1667, 0.3333, 0.3761], ["Ga", 0.3333, 0.6667, 0.3761], ["Ga", 0.3333, 0.1667, 0.3761], ["Ga", 0.5, 0.5, 0.3761], ["Ga", 0.6667, 0.8333, 0.3761], ["Ga", 0.5, 0.0, 0.3761], ["Ga", 0.6667, 0.3333, 0.3761], ["Ga", 0.8333, 0.6667, 0.3761], ["Ga", 0.8333, 0.1667, 0.3761], ["N", 0.1667, 0.6667, 0.3625], ["N", 0.3333, 1.0, 0.3625], ["N", 0.1667, 0.1667, 0.3625], ["N", 0.3333, 0.5, 0.3625], ["N", 0.5, 0.8333, 0.3625], ["N", 0.5, 0.3333, 0.3625], ["N", 0.6667, 0.6667, 0.3625], ["N", 0.8333, 1.0, 0.3625], ["N", 0.6667, 0.1667, 0.3625], ["N", 0.8333, 0.5, 0.3625], ["N", 0.0, 0.8333, 0.3625], ["N", 1.0, 0.3333, 0.3625], ["H", 0.3333, 1.0, 0.3408], ["H", 0.1667, 0.1667, 0.3408], ["H", 0.3333, 0.5, 0.3408], ["H", 0.5, 0.8333, 0.3408], ["H", 0.6667, 0.6667, 0.3408], ["H", 0.6667, 0.1667, 0.3408], ["H", 0.8333, 0.5, 0.3408], ["H", 0.0, 0.8333, 0.3408], ["H", 1.0, 0.3333, 0.3408], ["Ga", 0.0008, 0.4985, 0.9992], ["Ga", 0.1702, 0.8356, 0.0015], ["Ga", 0.0016, 0.9999, 0.0001], ["Ga", 0.1647, 0.3358, 0.9971], ["Ga", 0.336, 0.67, 0.9981], ["Ga", 0.3327, 0.1702, 0.9995], ["Ga", 0.501, 0.5025, 0.0019], ["Ga", 0.6683, 0.8386, 0.999], ["Ga", 0.4994, 0.0007, 0.0005], ["Ga", 0.6681, 0.3344, 0.0071], ["Ga", 0.8374, 0.6717, 0.0001], ["Ga", 0.8388, 0.169, 0.9986], ["N", 0.1659, 0.6652, 0.0132], ["N", 0.3339, 0.0056, 0.0142], ["N", 0.165, 0.1695, 0.0131], ["N", 0.3329, 0.5015, 0.013], ["N", 0.5026, 0.8353, 0.0138], ["N", 0.5022, 0.3358, 0.0146], ["N", 0.6697, 0.6701, 0.0133], ["N", 0.835, 0.002, 0.0135], ["N", 0.6712, 0.1683, 0.0132], ["N", 0.8352, 0.5038, 0.0132], ["N", 0.0019, 0.8337, 0.0142], ["N", 0.0009, 0.3342, 0.0136], ["Ga", 0.1671, 0.6662, 0.0548], ["Ga", 0.3334, 0.0011, 0.0554], ["Ga", 0.1661, 0.1675, 0.0546], ["Ga", 0.332, 0.5001, 0.0547], ["Ga", 0.5003, 0.8327, 0.055], ["Ga", 0.4986, 0.3333, 0.0564], ["Ga", 0.6674, 0.6679, 0.0551], ["Ga", 0.8335, 0.0001, 0.0549], ["Ga", 0.6676, 0.1648, 0.0557], ["Ga", 0.8358, 0.5025, 0.0558], ["Ga", 0.0005, 0.8339, 0.0555], ["Ga", 0.0007, 0.3331, 0.0548], ["N", 0.0, 0.5, 0.0689], ["N", 0.1667, 0.8333, 0.0689], ["N", 0.0, 0.0, 0.0689], ["N", 0.1667, 0.3333, 0.0689], ["N", 0.3333, 0.6667, 0.0689], ["N", 0.3333, 0.1667, 0.0689], ["N", 0.5, 0.5, 0.0689], ["N", 0.6667, 0.8333, 0.0689], ["N", 0.5, 0.0, 0.0689], ["N", 0.6667, 0.3333, 0.0689], ["N", 0.8333, 0.6667, 0.0689], ["N", 0.8333, 0.1667, 0.0689], ["Ga", 0.0, 0.5, 0.1106], ["Ga", 0.1667, 0.8333, 0.1106], ["Ga", 0.0, 0.0, 0.1106], ["Ga", 0.1667, 0.3333, 0.1106], ["Ga", 0.3333, 0.6667, 0.1106], ["Ga", 0.3333, 0.1667, 0.1106], ["Ga", 0.5, 0.5, 0.1106], ["Ga", 0.6667, 0.8333, 0.1106], ["Ga", 0.5, 0.0, 0.1106], ["Ga", 0.6667, 0.3333, 0.1106], ["Ga", 0.8333, 0.6667, 0.1106], ["Ga", 0.8333, 0.1667, 0.1106], ["N", 0.1667, 0.6667, 0.1242], ["N", 0.3333, 1.0, 0.1242], ["N", 0.1667, 0.1667, 0.1242], ["N", 0.3333, 0.5, 0.1242], ["N", 0.5, 0.8333, 0.1242], ["N", 0.5, 0.3333, 0.1242], ["N", 0.6667, 0.6667, 0.1242], ["N", 0.8333, 1.0, 0.1242], ["N", 0.6667, 0.1667, 0.1242], ["N", 0.8333, 0.5, 0.1242], ["N", 0.0, 0.8333, 0.1242], ["N", 1.0, 0.3333, 0.1242], ["Ga", 0.1667, 0.6667, 0.1658], ["Ga", 0.3333, 1.0, 0.1658], ["Ga", 0.1667, 0.1667, 0.1658], ["Ga", 0.3333, 0.5, 0.1658], ["Ga", 0.5, 0.8333, 0.1658], ["Ga", 0.5, 0.3333, 0.1658], ["Ga", 0.6667, 0.6667, 0.1658], ["Ga", 0.8333, 1.0, 0.1658], ["Ga", 0.6667, 0.1667, 0.1658], ["Ga", 0.8333, 0.5, 0.1658], ["Ga", 0.0, 0.8333, 0.1658], ["Ga", 1.0, 0.3333, 0.1658], ["N", 0.0, 0.5, 0.1795], ["N", 0.1667, 0.8333, 0.1795], ["N", 0.0, 0.0, 0.1795], ["N", 0.1667, 0.3333, 0.1795], ["N", 0.3333, 0.6667, 0.1795], ["N", 0.3333, 0.1667, 0.1795], ["N", 0.5, 0.5, 0.1795], ["N", 0.6667, 0.8333, 0.1795], ["N", 0.5, 0.0, 0.1795], ["N", 0.6667, 0.3333, 0.1795], ["N", 0.8333, 0.6667, 0.1795], ["N", 0.8333, 0.1667, 0.1795], ["Ga", 0.0, 0.5, 0.2211], ["Ga", 0.1667, 0.8333, 0.2211], ["Ga", 0.0, 0.0, 0.2211], ["Ga", 0.1667, 0.3333, 0.2211], ["Ga", 0.3333, 0.6667, 0.2211], ["Ga", 0.3333, 0.1667, 0.2211], ["Ga", 0.5, 0.5, 0.2211], ["Ga", 0.6667, 0.8333, 0.2211], ["Ga", 0.5, 0.0, 0.2211], ["Ga", 0.6667, 0.3333, 0.2211], ["Ga", 0.8333, 0.6667, 0.2211], ["Ga", 0.8333, 0.1667, 0.2211], ["N", 0.1667, 0.6667, 0.2348], ["N", 0.3333, 1.0, 0.2348], ["N", 0.1667, 0.1667, 0.2348], ["N", 0.3333, 0.5, 0.2348], ["N", 0.5, 0.8333, 0.2348], ["N", 0.5, 0.3333, 0.2348], ["N", 0.6667, 0.6667, 0.2348], ["N", 0.8333, 1.0, 0.2348], ["N", 0.6667, 0.1667, 0.2348], ["N", 0.8333, 0.5, 0.2348], ["N", 0.0, 0.8333, 0.2348], ["N", 1.0, 0.3333, 0.2348], ["H", 0.3333, 1.0, 0.2565], ["H", 0.1667, 0.1667, 0.2565], ["H", 0.3333, 0.5, 0.2565], ["H", 0.5, 0.8333, 0.2565], ["H", 0.6667, 0.6667, 0.2565], ["H", 0.6667, 0.1667, 0.2565], ["H", 0.8333, 0.5, 0.2565], ["H", 0.0, 0.8333, 0.2565], ["H", 1.0, 0.3333, 0.2565], ["O", 0.3951, 0.5113, 0.9113], ["O", 0.6771, 0.6527, 0.8086], ["O", 0.9979, 0.9742, 0.6383], ["Zr", 0.3387, 0.1239, 0.7261], ["Nb", 0.6569, 0.0998, 0.8922], ["Zr", 0.3532, 0.8577, 0.9378], ["O", 0.1506, 0.6961, 0.6839], ["O", 0.0057, 0.9785, 0.9079], ["Nb", 0.0246, 0.8958, 0.7269], ["O", 0.8362, 0.2064, 0.633], ["O", 0.6083, 0.947, 0.7331], ["O", 0.1446, 0.0523, 0.7464], ["Nb", 0.1616, 0.9953, 0.6578], ["Nb", 0.9988, 0.587, 0.8164], ["N", 0.6932, 0.8416, 0.9582], ["O", 0.9034, 0.8586, 0.85], ["O", 0.6658, 0.1272, 0.6856], ["Zr", 0.8068, 0.793, 0.663], ["O", 0.9644, 0.69, 0.901], ["O", 0.348, 0.2347, 0.9633], ["O", 0.4286, 0.7546, 0.6825], ["O", 0.0025, 0.6739, 0.8506], ["O", 0.9968, 0.5121, 0.6345], ["N", 0.766, 0.5843, 0.6837], ["Nb", 0.1649, 0.7142, 0.7514], ["O", 0.6814, 0.5362, 0.7427], ["O", 0.0626, 0.5101, 0.9052], ["Nb", 0.6728, 0.6776, 0.9427], ["Nb", 0.3711, 0.5706, 0.6675], ["Nb", 0.1, 0.3567, 0.8275], ["O", 0.4398, 0.4258, 0.7936], ["O", 0.929, 0.4451, 0.6832], ["O", 0.953, 0.2174, 0.6852], ["O", 0.9965, 0.9758, 0.9609], ["N", 0.1705, 0.3639, 0.9564], ["O", 0.959, 0.4586, 0.9612], ["Nb", 0.5113, 0.8173, 0.7626], ["Zr", 0.3437, 0.5676, 0.875], ["Nb", 0.3173, 0.8232, 0.6638], ["N", 0.0099, 0.1685, 0.8184], ["O", 0.983, 0.7366, 0.7499], ["O", 0.9994, 0.2099, 0.9106], ["Nb", 0.1551, 0.7075, 0.882], ["O", 0.1912, 0.4624, 0.6816], ["Nb", 0.0517, 0.0216, 0.8196], ["O", 0.1718, 0.3375, 0.8652], ["O", 0.7965, 0.9347, 0.6887], ["O", 0.6841, 0.801, 0.6352], ["O", 0.5104, 0.5135, 0.9615], ["O", 0.8679, 0.1994, 0.7348], ["N", 0.1672, 0.8342, 0.6389], ["O", 0.7155, 0.5374, 0.8577], ["O", 0.2192, 0.4483, 0.7973], ["O", 0.4744, 0.9841, 0.6372], ["O", 0.4948, 0.8874, 0.7983], ["O", 0.1731, 0.8411, 0.962], ["Nb", 0.9713, 0.3636, 0.9294], ["O", 0.5684, 0.6866, 0.7637], ["O", 0.3814, 0.3063, 0.7472], ["O", 0.4839, 0.0069, 0.9629], ["O", 0.7935, 0.2796, 0.91], ["O", 0.4864, 0.7558, 0.8549], ["O", 0.5504, 0.3049, 0.8168], ["O", 0.87, 0.6748, 0.6353], ["Nb", 0.1242, 0.162, 0.8881], ["O", 0.2283, 0.8825, 0.7312], ["Zr", 0.3485, 0.481, 0.7629], ["Nb", 0.3271, 0.3683, 0.9413], ["O", 0.8582, 0.5774, 0.7957], ["O", 0.2014, 0.8612, 0.9096], ["O", 0.1492, 0.7067, 0.7922], ["O", 0.8408, 0.6821, 0.959], ["Zr", 0.032, 0.8388, 0.9342], ["Zr", 0.535, 0.1653, 0.6625], ["O", 0.2855, 0.8515, 0.8541], ["O", 0.8614, 0.1659, 0.9594], ["O", 0.3174, 0.1412, 0.6379], ["N", 0.7337, 0.7255, 0.9056], ["Nb", 0.8418, 0.711, 0.8739], ["N", 0.3301, 0.6852, 0.7521], ["O", 0.1681, 0.0676, 0.6945], ["O", 0.4425, 0.5089, 0.6377], ["O", 0.2805, 0.2313, 0.9092], ["O", 0.1478, 0.0722, 0.8578], ["O", 0.4433, 0.4922, 0.85], ["O", 0.1288, 0.3342, 0.633], ["O", 0.8512, 0.8606, 0.7384], ["Nb", 0.4084, 0.2301, 0.7873], ["O", 0.9525, 0.3985, 0.8203], ["O", 0.9989, 0.8178, 0.6839], ["N", 0.2385, 0.1119, 0.8032], ["O", 0.3148, 0.7154, 0.8995], ["O", 0.9379, 0.8818, 0.7935], ["Nb", 0.5752, 0.4868, 0.8276], ["O", 0.5107, 0.2769, 0.6974], ["Zr", 0.8648, 0.0187, 0.9346], ["Nb", 0.9652, 0.6212, 0.6664], ["Nb", 0.986, 0.3355, 0.6536], ["O", 0.3494, 0.9955, 0.6824], ["O", 0.7316, 0.9903, 0.9021], ["Nb", 0.7604, 0.0637, 0.7078], ["O", 0.4841, 0.5457, 0.6974], ["O", 0.4881, 0.0141, 0.9084], ["O", 0.6344, 0.3105, 0.6353], ["O", 0.3426, 0.7028, 0.9603], ["O", 0.1864, 0.3759, 0.7384], ["O", 0.4402, 0.1161, 0.7605], ["O", 0.0426, 0.5399, 0.7374], ["Nb", 0.6118, 0.4813, 0.7067], ["Nb", 0.4639, 0.8951, 0.8396], ["N", 0.6073, 0.0638, 0.8529], ["Zr", 0.0349, 0.3728, 0.7182], ["Zr", 0.7944, 0.7073, 0.772], ["O", 0.317, 0.6724, 0.6362], ["O", 0.1794, 0.5725, 0.8526]]}, "structure_after_r2scan": {"lattice_angstrom": [[9.567, 5.524, 0.0], [-9.567, 5.524, 0.0], [0.0, 0.0, 46.981]], "sites_fractional": [["Ga", 0.9988, 0.5035, 0.5952], ["Ga", 0.1655, 0.8321, 0.599], ["Ga", 0.9991, 0.9992, 0.5972], ["Ga", 0.1642, 0.3352, 0.5948], ["Ga", 0.3299, 0.666, 0.5969], ["Ga", 0.333, 0.166, 0.5958], ["Ga", 0.4941, 0.5018, 0.5982], ["Ga", 0.6669, 0.8316, 0.5984], ["Ga", 0.4972, 0.9979, 0.5984], ["Ga", 0.6625, 0.3316, 0.5984], ["Ga", 0.8357, 0.6666, 0.597], ["Ga", 0.8316, 0.1699, 0.5957], ["N", 0.166, 0.669, 0.583], ["N", 0.3323, 0.9979, 0.5835], ["N", 0.1646, 0.1665, 0.5837], ["N", 0.3307, 0.5018, 0.5826], ["N", 0.5011, 0.833, 0.5846], ["N", 0.4978, 0.3364, 0.5844], ["N", 0.6663, 0.6645, 0.5844], ["N", 0.8332, 0.0014, 0.5845], ["N", 0.6618, 0.1647, 0.5838], ["N", 0.8283, 0.4973, 0.5837], ["N", 0.0012, 0.8346, 0.5834], ["N", 0.9972, 0.336, 0.5819], ["Ga", 0.167, 0.6677, 0.5418], ["Ga", 0.3331, 0.9988, 0.5422], ["Ga", 0.1662, 0.1662, 0.5419], ["Ga", 0.3335, 0.5008, 0.5416], ["Ga", 0.5005, 0.8337, 0.5426], ["Ga", 0.5001, 0.3345, 0.5425], ["Ga", 0.6665, 0.6661, 0.5426], ["Ga", 0.8333, 0.9999, 0.5423], ["Ga", 0.6653, 0.1662, 0.5423], ["Ga", 0.8321, 0.4994, 0.542], ["Ga", 0.0008, 0.8335, 0.5421], ["Ga", 0.9996, 0.3339, 0.5411], ["N", 0.0, 0.5, 0.5283], ["N", 0.1667, 0.8333, 0.5283], ["N", 0.0, 0.0, 0.5283], ["N", 0.1667, 0.3333, 0.5283], ["N", 0.3333, 0.6667, 0.5283], ["N", 0.3333, 0.1667, 0.5283], ["N", 0.5, 0.5, 0.5283], ["N", 0.6667, 0.8333, 0.5283], ["N", 0.5, 0.0, 0.5283], ["N", 0.6667, 0.3333, 0.5283], ["N", 0.8333, 0.6667, 0.5283], ["N", 0.8333, 0.1667, 0.5283], ["Ga", 0.0, 0.5, 0.4866], ["Ga", 0.1667, 0.8333, 0.4866], ["Ga", 0.0, 0.0, 0.4866], ["Ga", 0.1667, 0.3333, 0.4866], ["Ga", 0.3333, 0.6667, 0.4866], ["Ga", 0.3333, 0.1667, 0.4866], ["Ga", 0.5, 0.5, 0.4866], ["Ga", 0.6667, 0.8333, 0.4866], ["Ga", 0.5, 0.0, 0.4866], ["Ga", 0.6667, 0.3333, 0.4866], ["Ga", 0.8333, 0.6667, 0.4866], ["Ga", 0.8333, 0.1667, 0.4866], ["N", 0.1667, 0.6667, 0.473], ["N", 0.3333, 1.0, 0.473], ["N", 0.1667, 0.1667, 0.473], ["N", 0.3333, 0.5, 0.473], ["N", 0.5, 0.8333, 0.473], ["N", 0.5, 0.3333, 0.473], ["N", 0.6667, 0.6667, 0.473], ["N", 0.8333, 1.0, 0.473], ["N", 0.6667, 0.1667, 0.473], ["N", 0.8333, 0.5, 0.473], ["N", 0.0, 0.8333, 0.473], ["N", 1.0, 0.3333, 0.473], ["Ga", 0.1667, 0.6667, 0.4314], ["Ga", 0.3333, 1.0, 0.4314], ["Ga", 0.1667, 0.1667, 0.4314], ["Ga", 0.3333, 0.5, 0.4314], ["Ga", 0.5, 0.8333, 0.4314], ["Ga", 0.5, 0.3333, 0.4314], ["Ga", 0.6667, 0.6667, 0.4314], ["Ga", 0.8333, 1.0, 0.4314], ["Ga", 0.6667, 0.1667, 0.4314], ["Ga", 0.8333, 0.5, 0.4314], ["Ga", 0.0, 0.8333, 0.4314], ["Ga", 1.0, 0.3333, 0.4314], ["N", 0.0, 0.5, 0.4177], ["N", 0.1667, 0.8333, 0.4177], ["N", 0.0, 0.0, 0.4177], ["N", 0.1667, 0.3333, 0.4177], ["N", 0.3333, 0.6667, 0.4177], ["N", 0.3333, 0.1667, 0.4177], ["N", 0.5, 0.5, 0.4177], ["N", 0.6667, 0.8333, 0.4177], ["N", 0.5, 0.0, 0.4177], ["N", 0.6667, 0.3333, 0.4177], ["N", 0.8333, 0.6667, 0.4177], ["N", 0.8333, 0.1667, 0.4177], ["Ga", 0.0, 0.5, 0.3761], ["Ga", 0.1667, 0.8333, 0.3761], ["Ga", 0.0, 0.0, 0.3761], ["Ga", 0.1667, 0.3333, 0.3761], ["Ga", 0.3333, 0.6667, 0.3761], ["Ga", 0.3333, 0.1667, 0.3761], ["Ga", 0.5, 0.5, 0.3761], ["Ga", 0.6667, 0.8333, 0.3761], ["Ga", 0.5, 0.0, 0.3761], ["Ga", 0.6667, 0.3333, 0.3761], ["Ga", 0.8333, 0.6667, 0.3761], ["Ga", 0.8333, 0.1667, 0.3761], ["N", 0.1667, 0.6667, 0.3625], ["N", 0.3333, 1.0, 0.3625], ["N", 0.1667, 0.1667, 0.3625], ["N", 0.3333, 0.5, 0.3625], ["N", 0.5, 0.8333, 0.3625], ["N", 0.5, 0.3333, 0.3625], ["N", 0.6667, 0.6667, 0.3625], ["N", 0.8333, 1.0, 0.3625], ["N", 0.6667, 0.1667, 0.3625], ["N", 0.8333, 0.5, 0.3625], ["N", 0.0, 0.8333, 0.3625], ["N", 1.0, 0.3333, 0.3625], ["H", 0.3333, 1.0, 0.3408], ["H", 0.1667, 0.1667, 0.3408], ["H", 0.3333, 0.5, 0.3408], ["H", 0.5, 0.8333, 0.3408], ["H", 0.6667, 0.6667, 0.3408], ["H", 0.6667, 0.1667, 0.3408], ["H", 0.8333, 0.5, 0.3408], ["H", 0.0, 0.8333, 0.3408], ["H", 1.0, 0.3333, 0.3408], ["Ga", 0.0006, 0.4948, 0.9985], ["Ga", 0.1671, 0.8312, 0.0013], ["Ga", 0.0001, 0.995, 0.0002], ["Ga", 0.1717, 0.3352, 0.9976], ["Ga", 0.3356, 0.6677, 0.9993], ["Ga", 0.3342, 0.1659, 1.0], ["Ga", 0.5058, 0.5025, 0.0033], ["Ga", 0.6672, 0.8346, 0.9979], ["Ga", 0.4987, 0.9979, 0.0004], ["Ga", 0.6678, 0.3324, 0.0062], ["Ga", 0.8344, 0.6681, 0.9985], ["Ga", 0.8408, 0.1664, 0.9978], ["N", 0.1642, 0.6616, 0.0134], ["N", 0.3326, 0.0006, 0.0143], ["N", 0.1663, 0.1655, 0.0128], ["N", 0.3368, 0.5014, 0.0138], ["N", 0.5035, 0.8338, 0.0139], ["N", 0.5018, 0.3321, 0.0152], ["N", 0.672, 0.6711, 0.0139], ["N", 0.8341, 0.9991, 0.013], ["N", 0.6722, 0.1665, 0.0126], ["N", 0.8356, 0.5013, 0.0127], ["N", 0.9996, 0.8293, 0.0142], ["N", 0.0039, 0.3317, 0.013], ["Ga", 0.1664, 0.6657, 0.0548], ["Ga", 0.333, 0.0002, 0.0554], ["Ga", 0.1662, 0.167, 0.0545], ["Ga", 0.3326, 0.5002, 0.055], ["Ga", 0.5008, 0.8327, 0.0549], ["Ga", 0.4988, 0.3328, 0.0565], ["Ga", 0.6684, 0.6688, 0.0552], ["Ga", 0.833, 0.9995, 0.0545], ["Ga", 0.6678, 0.1648, 0.0553], ["Ga", 0.8358, 0.5025, 0.0553], ["Ga", 0.9999, 0.833, 0.0553], ["Ga", 0.001, 0.3329, 0.0544], ["N", 0.0, 0.5, 0.0689], ["N", 0.1667, 0.8333, 0.0689], ["N", 0.0, 0.0, 0.0689], ["N", 0.1667, 0.3333, 0.0689], ["N", 0.3333, 0.6667, 0.0689], ["N", 0.3333, 0.1667, 0.0689], ["N", 0.5, 0.5, 0.0689], ["N", 0.6667, 0.8333, 0.0689], ["N", 0.5, 0.0, 0.0689], ["N", 0.6667, 0.3333, 0.0689], ["N", 0.8333, 0.6667, 0.0689], ["N", 0.8333, 0.1667, 0.0689], ["Ga", 0.0, 0.5, 0.1106], ["Ga", 0.1667, 0.8333, 0.1106], ["Ga", 0.0, 0.0, 0.1106], ["Ga", 0.1667, 0.3333, 0.1106], ["Ga", 0.3333, 0.6667, 0.1106], ["Ga", 0.3333, 0.1667, 0.1106], ["Ga", 0.5, 0.5, 0.1106], ["Ga", 0.6667, 0.8333, 0.1106], ["Ga", 0.5, 0.0, 0.1106], ["Ga", 0.6667, 0.3333, 0.1106], ["Ga", 0.8333, 0.6667, 0.1106], ["Ga", 0.8333, 0.1667, 0.1106], ["N", 0.1667, 0.6667, 0.1242], ["N", 0.3333, 1.0, 0.1242], ["N", 0.1667, 0.1667, 0.1242], ["N", 0.3333, 0.5, 0.1242], ["N", 0.5, 0.8333, 0.1242], ["N", 0.5, 0.3333, 0.1242], ["N", 0.6667, 0.6667, 0.1242], ["N", 0.8333, 1.0, 0.1242], ["N", 0.6667, 0.1667, 0.1242], ["N", 0.8333, 0.5, 0.1242], ["N", 0.0, 0.8333, 0.1242], ["N", 1.0, 0.3333, 0.1242], ["Ga", 0.1667, 0.6667, 0.1658], ["Ga", 0.3333, 1.0, 0.1658], ["Ga", 0.1667, 0.1667, 0.1658], ["Ga", 0.3333, 0.5, 0.1658], ["Ga", 0.5, 0.8333, 0.1658], ["Ga", 0.5, 0.3333, 0.1658], ["Ga", 0.6667, 0.6667, 0.1658], ["Ga", 0.8333, 1.0, 0.1658], ["Ga", 0.6667, 0.1667, 0.1658], ["Ga", 0.8333, 0.5, 0.1658], ["Ga", 0.0, 0.8333, 0.1658], ["Ga", 1.0, 0.3333, 0.1658], ["N", 0.0, 0.5, 0.1795], ["N", 0.1667, 0.8333, 0.1795], ["N", 0.0, 0.0, 0.1795], ["N", 0.1667, 0.3333, 0.1795], ["N", 0.3333, 0.6667, 0.1795], ["N", 0.3333, 0.1667, 0.1795], ["N", 0.5, 0.5, 0.1795], ["N", 0.6667, 0.8333, 0.1795], ["N", 0.5, 0.0, 0.1795], ["N", 0.6667, 0.3333, 0.1795], ["N", 0.8333, 0.6667, 0.1795], ["N", 0.8333, 0.1667, 0.1795], ["Ga", 0.0, 0.5, 0.2211], ["Ga", 0.1667, 0.8333, 0.2211], ["Ga", 0.0, 0.0, 0.2211], ["Ga", 0.1667, 0.3333, 0.2211], ["Ga", 0.3333, 0.6667, 0.2211], ["Ga", 0.3333, 0.1667, 0.2211], ["Ga", 0.5, 0.5, 0.2211], ["Ga", 0.6667, 0.8333, 0.2211], ["Ga", 0.5, 0.0, 0.2211], ["Ga", 0.6667, 0.3333, 0.2211], ["Ga", 0.8333, 0.6667, 0.2211], ["Ga", 0.8333, 0.1667, 0.2211], ["N", 0.1667, 0.6667, 0.2348], ["N", 0.3333, 1.0, 0.2348], ["N", 0.1667, 0.1667, 0.2348], ["N", 0.3333, 0.5, 0.2348], ["N", 0.5, 0.8333, 0.2348], ["N", 0.5, 0.3333, 0.2348], ["N", 0.6667, 0.6667, 0.2348], ["N", 0.8333, 1.0, 0.2348], ["N", 0.6667, 0.1667, 0.2348], ["N", 0.8333, 0.5, 0.2348], ["N", 0.0, 0.8333, 0.2348], ["N", 1.0, 0.3333, 0.2348], ["H", 0.3333, 1.0, 0.2565], ["H", 0.1667, 0.1667, 0.2565], ["H", 0.3333, 0.5, 0.2565], ["H", 0.5, 0.8333, 0.2565], ["H", 0.6667, 0.6667, 0.2565], ["H", 0.6667, 0.1667, 0.2565], ["H", 0.8333, 0.5, 0.2565], ["H", 0.0, 0.8333, 0.2565], ["H", 1.0, 0.3333, 0.2565], ["O", 0.468, 0.5542, 0.9161], ["O", 0.6226, 0.5898, 0.8031], ["O", 0.0048, 0.9806, 0.6378], ["Zr", 0.318, 0.12, 0.7255], ["Nb", 0.6519, 0.0856, 0.8916], ["Zr", 0.3455, 0.8455, 0.9387], ["O", 0.1623, 0.7098, 0.6873], ["O", 0.0333, 0.9922, 0.9101], ["Nb", 0.986, 0.8962, 0.7254], ["O", 0.8462, 0.2082, 0.6344], ["O", 0.6496, 0.9687, 0.7364], ["O", 0.099, 0.0691, 0.7388], ["Nb", 0.1741, 0.0097, 0.6581], ["Nb", 0.0009, 0.5871, 0.8145], ["N", 0.6826, 0.8308, 0.9568], ["O", 0.9202, 0.8618, 0.8519], ["O", 0.6916, 0.1307, 0.6878], ["Zr", 0.8252, 0.8089, 0.6617], ["O", 0.9648, 0.6681, 0.9001], ["O", 0.3633, 0.2192, 0.9626], ["O", 0.4415, 0.7648, 0.6817], ["O", 0.0088, 0.669, 0.8497], ["O", 0.9987, 0.5131, 0.6349], ["N", 0.8037, 0.5935, 0.6869], ["Nb", 0.151, 0.7326, 0.7493], ["O", 0.6548, 0.5293, 0.7428], ["O", 0.0553, 0.4933, 0.904], ["Nb", 0.6556, 0.6706, 0.9383], ["Nb", 0.3904, 0.583, 0.6658], ["Nb", 0.1185, 0.3666, 0.8283], ["O", 0.3831, 0.3516, 0.8033], ["O", 0.9606, 0.4565, 0.6843], ["O", 0.9778, 0.2293, 0.6864], ["O", 0.9864, 0.9608, 0.9615], ["N", 0.2079, 0.3619, 0.9578], ["O", 0.9595, 0.4464, 0.9605], ["Nb", 0.5046, 0.8356, 0.7609], ["Zr", 0.36, 0.5653, 0.8782], ["Nb", 0.3239, 0.8286, 0.6644], ["N", 0.042, 0.1796, 0.8176], ["O", 0.9591, 0.7337, 0.7488], ["O", 0.0007, 0.2066, 0.911], ["Nb", 0.155, 0.6899, 0.8828], ["O", 0.2172, 0.4725, 0.6822], ["Nb", 0.05, 0.0104, 0.8208], ["O", 0.1771, 0.3426, 0.867], ["O", 0.8511, 0.9473, 0.6948], ["O", 0.6933, 0.8198, 0.6367], ["O", 0.5367, 0.5016, 0.9643], ["O", 0.9008, 0.222, 0.7362], ["N", 0.169, 0.8258, 0.6399], ["O", 0.7166, 0.5382, 0.856], ["O", 0.2444, 0.478, 0.8003], ["O", 0.4821, 0.99, 0.6384], ["O", 0.4845, 0.8794, 0.7991], ["O", 0.1605, 0.8273, 0.962], ["Nb", 0.9545, 0.3465, 0.9278], ["O", 0.5155, 0.6729, 0.7627], ["O", 0.3654, 0.2808, 0.7532], ["O", 0.4779, 0.9984, 0.9629], ["O", 0.7791, 0.27, 0.9098], ["O", 0.4931, 0.7415, 0.8568], ["O", 0.5421, 0.2699, 0.8183], ["O", 0.8707, 0.6819, 0.6361], ["Nb", 0.1391, 0.1691, 0.889], ["O", 0.1841, 0.9044, 0.7293], ["Zr", 0.3691, 0.4638, 0.7699], ["Nb", 0.3596, 0.3647, 0.9427], ["O", 0.8502, 0.5679, 0.7966], ["O", 0.196, 0.8441, 0.9097], ["O", 0.145, 0.7145, 0.7902], ["O", 0.8308, 0.6714, 0.9586], ["Zr", 0.0168, 0.8192, 0.9336], ["Zr", 0.5556, 0.1658, 0.6658], ["O", 0.2908, 0.8411, 0.8558], ["O", 0.8653, 0.1583, 0.9587], ["O", 0.3157, 0.1397, 0.6348], ["N", 0.7847, 0.752, 0.9078], ["Nb", 0.8523, 0.7043, 0.8732], ["N", 0.3376, 0.775, 0.7433], ["O", 0.2066, 0.1229, 0.6886], ["O", 0.4536, 0.5149, 0.636], ["O", 0.3094, 0.2616, 0.9063], ["O", 0.1597, 0.0841, 0.858], ["O", 0.4464, 0.4678, 0.8554], ["O", 0.1415, 0.3455, 0.6331], ["O", 0.8162, 0.8457, 0.7442], ["Nb", 0.3929, 0.1846, 0.7896], ["O", 0.9692, 0.4049, 0.8202], ["O", 0.0162, 0.8425, 0.6835], ["N", 0.2213, 0.0476, 0.8028], ["O", 0.3122, 0.697, 0.9027], ["O", 0.9128, 0.8676, 0.7975], ["Nb", 0.5579, 0.4472, 0.8294], ["O", 0.5225, 0.2826, 0.6989], ["Zr", 0.8679, 0.0071, 0.9334], ["Nb", 0.9825, 0.6322, 0.6671], ["Nb", 0.9978, 0.3405, 0.6543], ["O", 0.3564, 0.0036, 0.6828], ["O", 0.7382, 0.986, 0.9005], ["Nb", 0.7966, 0.0804, 0.711], ["O", 0.5237, 0.5683, 0.6918], ["O", 0.4855, 0.9895, 0.9081], ["O", 0.6393, 0.3072, 0.637], ["O", 0.3345, 0.6923, 0.9616], ["O", 0.2277, 0.4211, 0.7409], ["O", 0.4246, 0.0918, 0.7582], ["O", 0.0518, 0.5468, 0.7393], ["Nb", 0.6285, 0.4872, 0.7051], ["Nb", 0.4619, 0.8775, 0.8403], ["N", 0.6041, 0.0502, 0.8524], ["Zr", 0.0697, 0.3967, 0.7187], ["Zr", 0.7847, 0.6984, 0.7736], ["O", 0.3251, 0.6777, 0.6363], ["O", 0.1976, 0.572, 0.8548]]}, "definitions": "The barrier for holes is the channel's valence edge less the insulator's, and that for electrons is the insulator's conduction edge less the channel's. By our own rule, the glass's valence edge passes over one filled level for every 20 anions, which in oxides usually puts it 0.2 to 0.7 eV under the highest, and with nitrogen can put it further. Its conduction edge passes over up to as many empty levels that are spread over fewer than ten atoms.", "run_times": ["r²SCAN and HSE06 on the channel's crystal (4 atoms): 11 s on 16 vCPUs (Intel Xeon).", "melt, quench and vibrations of the glass with PET-MAD, 6 runs (97 atoms): 1,250 to 1,860 s each on 4 vCPUs (AMD EPYC, Intel Xeon).", "r²SCAN relaxation of the glass in the DFT code, 6 runs (97 atoms): 239 to 805 s each on 16 vCPUs (AMD EPYC, Intel Xeon).", "levels of the glass in the DFT code, once with HSE06 and twice with dielectric-dependent PBE0, 6 runs (97 atoms): 203 to 1,897 s each on 16 vCPUs (AMD EPYC, Intel Xeon).", "melt and quench of the insulator on the channel with PET-MAD, 10 runs (283 atoms): 736 to 1,772 s each on 16 vCPUs (AMD EPYC, Intel Xeon).", "r²SCAN relaxation of the stack in the DFT code, 10 runs (373 atoms): 384 to 785 s each on 16 vCPUs (AMD EPYC, Intel Xeon)."]}